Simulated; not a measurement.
{"subject": "A step of wet etching: the Si–O bond of Si(OSiH₃)₂(CH₃)–OSiH₃, attacked in water by HF with HCl, with 3 further water molecules", "context": "The cluster is a free molecule that stands for one site of a low-k organosilicate, with no lattice to hold it. The etchant is met in HF–HCl cleans. Clusters and etchants are crossed systematically, so this needn't be a workable etch, and one step's rate isn't a film's etch rate.", "cluster_smiles": "C[Si:1](O[SiH3])(O[SiH3])[O:2][SiH3]", "etchant_smiles": "[FH:3].Cl", "numbered_atoms": "1 is the centre, 2 leaves it, and 3 or an atom like it attacks. Protons on N, O, S and halogens are free to move, so the names are of the starting forms.", "total_charge": 0, "method": {"search": "A learned potential (OrbMol-v2), with a correction for the solvent that we fitted to DFT, searched at random for the complexes, intermediates and saddles, with protons passing directly or by way of the other molecules. It kept only paths on which the named etchant breaks the named bond, though a water may bind the centre too, and which leave the cluster's other bonds whole. So an attack by another of the molecules, on another bond or on a capping group may be faster. Most of that search ran on a quicker network that we taught to copy the potential, which then refined the lowest. All structures are closed shells, so no path by way of radicals, or of the solid's own electrons and holes, was searched.", "structures_and_vibrations": "B3LYP-D4 in PySCF, in a C-PCM continuum of water with SMD's radii (but at least 2 Å for metals), then converged the lowest candidates, followed each saddle downhill to both its ends by relaxations in short steps, and gave the vibrations, by differences of its forces. Its basis is def2-SVP on H to F, and def2-TZVP on heavier atoms without the main groups' f functions, with diffuse functions on N, chalcogens and halogens. Every structure, vibration and energy here is from DFT or beyond. ", "energies": "Final energies are single points by PySCF, in the def2-TZVPD basis with density fitting, in SMD's continuum of water at 25 °C, with SMD18's radii for Br and I and at least 2 Å for each metal. Elements past Kr have def2's scalar-relativistic core potentials, and there is no other relativity, no spin–orbit coupling and no counterpoise correction. The second continuum is C-PCM, with 1.2 times the van der Waals radii (1.32 Å for H, and at least 2.4 Å for metals) and no surface tensions. The values in a vacuum are on the same structures. There most ions with two or more negative charges don't bind their last electrons, which only the basis holds in. CCSD(T) is a composite estimate of its basis limit in a vacuum, with ωB97M-V's solvation energy added: Hartree–Fock in quadruple zeta, MP2's correlation extrapolated from triple and quadruple zeta (both by PySCF), and Psi4's DLPNO-CCSD(T) less its local MP2 in triple zeta, with its normal cut-offs, but for a tight one on pairs and looser ones on triples. The bases are jun-cc-pV(n+d)Z for H, B to F and Al to Cl, cc-pwCVnZ for the d block, and aug-cc-pwCVnZ less its highest diffuse shell for the heavier p block, with core potentials from Cu on. The d block's outer cores and the heavier p block's d shells are correlated, and other cores are frozen. On 14 small reactions of ours, the local approximation was 0.014 eV (0.6% of their mean size) from canonical CCSD(T) on average, and at most 0.04 eV (3%), and bound every complex a little too weakly.", "charges_and_bond_orders": "Charges, Wiberg's bond orders (both in intrinsic atomic orbitals) and frontier levels are ωB97M-V's in SMD. Atoms are numbered by their lines in that point's own structure, and angles are in degrees.", "free_energies": "A free energy adds to each method's energy the zero-point and thermal terms of a rigid rotor and harmonic oscillator, with Grimme's free-rotor entropy for soft modes, at 1 mol/L. Each state is the lowest arrangement that was found for it, with no symmetry number or entropy of conformers, so values are for one bond. Changes of conformer and of hydrogen bonds, the moves of protons away from an intermediate's centre or within the reactants' and products' complexes, and a metal's uptake of water are all taken to be fast.", "barriers_and_rates": "The barrier is the largest rise in free energy along the path, from the separate reactants, their complex, or any intermediate that is reached before that rise's top. B3LYP-D4, with estimated thermal terms, judges which minima off the path are so reached. But where such a minimum seemed deep enough to raise the barrier, and its way in lay within about 30 kJ/mol of that top, ωB97M-V at 25 °C settles it for all methods. Every method's barrier is along the path that is lowest by ωB97M-V, which needn't be its own lowest. Rates are Eyring's, with no tunnelling or recrossing. The continuum is that of pure water at 25 °C at every temperature, which is a rough stand-in for a hot or concentrated bath, and its own entropy is counted in the energy. Bringing molecules together costs a gas's entropy here, so a barrier from the separate reactants probably grows too fast with temperature, by roughly 15 kJ/mol in 100 K, and these rates give no reliable activation energy."}, "known_errors": "These calculations missed their check against measurements, in every method. On 31 measured rates of molecules in water, ωB97M-V's barriers are 13 kJ/mol (17%) off on average, which is over a hundredfold in rate. It orders 49 of 53 clearly different pairs of molecules' rates rightly, but its differences are about as far off as the measured ones are large. Against 19 etch rates of Si, Ge and their compounds, each taken as one site's barrier, it's 27 kJ/mol (30%) off, and orders only 16 of 21 clear pairs rightly, so it doesn't predict selectivities. Its 22 activation energies are 30 kJ/mol (51%) too low on average. No molecule tested an oxidation, fluoride's attack on Si, or any bond of Si or Ge but Si–O, and nothing tested HfO₂, ZrO₂, a low-k film or any III–V compound but AlN. For Si–O bonds, ωB97M-V's barriers are 13 kJ/mol (19%) too high on average for four methylsiloxanes with H₃O⁺ and OH⁻, but 30 (30%) too low against six etch rates of silica. In our own tests, three new searches in place of the one, with an earlier and less thorough way of following them up, moved 102 barriers by 4 kJ/mol (6%) on average, 13 of them by over 10, and by at most 26. Converging and vibrating the structures again in a triple-zeta basis on every atom moved 21 smaller cases' barriers by 1.2 kJ/mol (1.4%) on average, and by at most 4. The forces leave out the grid's response. Adding it, on a finer grid, moved 34 structures' free energies by 0.3 kJ/mol on average (0.4% of a typical barrier), and by at most 3.", "separate_reactants": {"about": "The zero of every level is the cluster alone at 1 mol/L, and the etchant together with its waters at 1 mol/L, each in the continuum. That leaves out the coming together of Cl⁻, H₃O⁺ and HF from a dilute bath, whose free energy is +45 kJ/mol by ωB97M-V at 1 mol/L, from three waters round each.", "cluster": {"centre": "Si2", "centre's_charge": 1.84, "centre's_neighbours": [{"atoms": "Si2–O7", "group": "O(Si), which leaves", "length_ang": 1.637, "bond_order": 0.72, "charge": -1.01, "hydrogen_bonds_accepted": 0}, {"atoms": "Si2–C1", "group": "CH₃", "length_ang": 1.834, "bond_order": 0.82, "charge": -0.93, "angle_from_the_leaving_atom": 111}, {"atoms": "Si2–O3", "group": "O(Si)", "length_ang": 1.637, "bond_order": 0.72, "charge": -1.01, "hydrogen_bonds_accepted": 0, "angle_from_the_leaving_atom": 108}, {"atoms": "Si2–O5", "group": "O(Si)", "length_ang": 1.637, "bond_order": 0.72, "charge": -1.01, "hydrogen_bonds_accepted": 0, "angle_from_the_leaving_atom": 108}], "highest_filled_eV": -10.901, "lowest_empty_eV": 0.839}, "etchant_with_its_waters": {"molecules": "Cl⁻ + HF + H₃O⁺ + 2 H₂O", "highest_filled_eV": -9.801, "imaginary_modes_counted_as_real_per_cm": ["38i"]}}, "mechanism": "associative: the centre takes a new group, and the bond breaks afterwards", "lowest_path_found": [{"point": "the reactants' complex", "molecules": "Si₄CH₁₂O₃ + HF + Cl⁻ + H₃O⁺ + 2 H₂O", "free_energy_at_25_C_kJ_per_mol": {"ωB97M-V": 30.5, "PBE0-D3(BJ)": 28.4, "r²SCAN-D4": 31.6, "LC-ωPBE-D3(BJ)": 31.1, "ωB97M-V in C-PCM": 30.5}, "energy_without_thermal_terms_by_ωB97M-V_kJ_per_mol": -36.1, "centre": "Si2", "centre's_charge": 1.83, "centre's_neighbours": [{"atoms": "Si2–O7", "group": "O(Si), which leaves", "length_ang": 1.624, "bond_order": 0.75, "charge": -1.0, "hydrogen_bonds_accepted": 0}, {"atoms": "Si2–C1", "group": "CH₃", "length_ang": 1.829, "bond_order": 0.83, "charge": -0.93, "angle_from_the_leaving_atom": 115}, {"atoms": "Si2–O3", "group": "O(Si)", "length_ang": 1.647, "bond_order": 0.71, "charge": -0.99, "hydrogen_bonds_accepted": 1, "angle_from_the_leaving_atom": 109}, {"atoms": "Si2–O5", "group": "O(Si)", "length_ang": 1.658, "bond_order": 0.68, "charge": -0.99, "hydrogen_bonds_accepted": 1, "angle_from_the_leaving_atom": 105}], "imaginary_modes_counted_as_real_per_cm": ["18i"]}, {"point": "saddle 1", "what": "Between the two ends of its descents, Si2–F9 forms, H26 moves from O12 to O3, H28 moves from F9 to O11 and H29 moves from O11 to O13.", "unstable_mode_per_cm": "141i", "that_mode_mostly_changes": ["Si2–F9", "F9–H28"], "free_energy_at_25_C_kJ_per_mol": {"ωB97M-V": 75.4, "PBE0-D3(BJ)": 85.5, "r²SCAN-D4": 76.2, "LC-ωPBE-D3(BJ)": 81.5, "ωB97M-V in C-PCM": 84.2}, "energy_without_thermal_terms_by_ωB97M-V_kJ_per_mol": 5.1, "centre": "Si2", "centre's_charge": 1.79, "centre's_neighbours": [{"atoms": "Si2–O7", "group": "O(Si), which leaves", "length_ang": 1.644, "bond_order": 0.72, "charge": -1.0, "hydrogen_bonds_accepted": 0}, {"atoms": "Si2–C1", "group": "CH₃", "length_ang": 1.856, "bond_order": 0.8, "charge": -0.91, "angle_from_the_leaving_atom": 121}, {"atoms": "Si2–O3", "group": "O(Si)", "length_ang": 1.758, "bond_order": 0.53, "charge": -0.97, "hydrogen_bonds_accepted": 1, "angle_from_the_leaving_atom": 93}, {"atoms": "Si2–O5", "group": "O(Si)", "length_ang": 1.648, "bond_order": 0.71, "charge": -1.0, "hydrogen_bonds_accepted": 0, "angle_from_the_leaving_atom": 118}, {"atoms": "Si2–F9", "group": "F", "length_ang": 2.088, "bond_order": 0.24, "charge": -0.59, "hydrogen_bonds_accepted": 1, "angle_from_the_leaving_atom": 84}], "other_changing_bonds": [{"atoms": "O3–H26", "length_ang": 1.429, "bond_order": 0.23}, {"atoms": "F9–H28", "length_ang": 1.326, "bond_order": 0.26}, {"atoms": "O11–H28", "length_ang": 1.072, "bond_order": 0.57}, {"atoms": "O11–H29", "length_ang": 1.042, "bond_order": 0.62}, {"atoms": "O12–H26", "length_ang": 1.064, "bond_order": 0.59}, {"atoms": "O13–H29", "length_ang": 1.488, "bond_order": 0.21}], "other_imaginary_modes_counted_as_real_per_cm": ["12i"]}, {"point": "intermediate 1", "what": "an adduct", "molecules": "Si₄CH₁₃O₃F + Cl⁻ + H₃O⁺ + 2 H₂O", "free_energy_at_25_C_kJ_per_mol": {"ωB97M-V": 53.0, "PBE0-D3(BJ)": 64.3, "r²SCAN-D4": 61.2, "LC-ωPBE-D3(BJ)": 59.6, "ωB97M-V in C-PCM": 55.8}, "energy_without_thermal_terms_by_ωB97M-V_kJ_per_mol": -22.9, "note": "It's the same molecule as intermediate 2, but for its conformer and any protons away from the centre, with a like group named as the one that leaves. So no saddle need be crossed between them.", "centre": "Si2", "centre's_charge": 1.82, "centre's_neighbours": [{"atoms": "Si2–O7", "group": "O(Si), which leaves", "length_ang": 1.679, "bond_order": 0.66, "charge": -0.98, "hydrogen_bonds_accepted": 1}, {"atoms": "Si2–C1", "group": "CH₃", "length_ang": 1.853, "bond_order": 0.81, "charge": -0.92, "angle_from_the_leaving_atom": 119}, {"atoms": "Si2–O3", "group": "OH(Si)", "length_ang": 2.042, "bond_order": 0.3, "charge": -0.85, "hydrogen_bonds_accepted": 0, "angle_from_the_leaving_atom": 84}, {"atoms": "Si2–O5", "group": "O(Si)", "length_ang": 1.649, "bond_order": 0.71, "charge": -1.0, "hydrogen_bonds_accepted": 0, "angle_from_the_leaving_atom": 116}, {"atoms": "Si2–F9", "group": "F", "length_ang": 1.699, "bond_order": 0.52, "charge": -0.62, "hydrogen_bonds_accepted": 0, "angle_from_the_leaving_atom": 93}]}, {"point": "intermediate 2", "what": "an adduct", "molecules": "Si₄CH₁₃O₃F + Cl⁻ + H₃O⁺ + 2 H₂O", "free_energy_at_25_C_kJ_per_mol": {"ωB97M-V": 53.9, "PBE0-D3(BJ)": 65.6, "r²SCAN-D4": 62.0, "LC-ωPBE-D3(BJ)": 60.9, "ωB97M-V in C-PCM": 56.8}, "energy_without_thermal_terms_by_ωB97M-V_kJ_per_mol": -23.1, "note": "It's the same molecule as intermediate 1, but for its conformer and any protons away from the centre, with a like group named as the one that leaves. So no saddle need be crossed between them.", "centre": "Si2", "centre's_charge": 1.82, "centre's_neighbours": [{"atoms": "Si2–O7", "group": "OH(Si), which leaves", "length_ang": 2.038, "bond_order": 0.3, "charge": -0.85, "hydrogen_bonds_accepted": 0}, {"atoms": "Si2–C1", "group": "CH₃", "length_ang": 1.853, "bond_order": 0.81, "charge": -0.92, "angle_from_the_leaving_atom": 87}, {"atoms": "Si2–O3", "group": "O(Si)", "length_ang": 1.679, "bond_order": 0.66, "charge": -0.98, "hydrogen_bonds_accepted": 1, "angle_from_the_leaving_atom": 84}, {"atoms": "Si2–O5", "group": "O(Si)", "length_ang": 1.65, "bond_order": 0.71, "charge": -1.0, "hydrogen_bonds_accepted": 0, "angle_from_the_leaving_atom": 82}, {"atoms": "Si2–F9", "group": "F", "length_ang": 1.699, "bond_order": 0.52, "charge": -0.62, "hydrogen_bonds_accepted": 0, "angle_from_the_leaving_atom": 175}]}, {"point": "saddle 2", "what": "Between the two ends of its descents, Si2–O7 breaks.", "unstable_mode_per_cm": "68i", "that_mode_mostly_changes": ["Si2–O7"], "free_energy_at_25_C_kJ_per_mol": {"ωB97M-V": 50.3, "PBE0-D3(BJ)": 62.4, "r²SCAN-D4": 59.3, "LC-ωPBE-D3(BJ)": 58.6, "ωB97M-V in C-PCM": 52.6}, "energy_without_thermal_terms_by_ωB97M-V_kJ_per_mol": -21.9, "note": "By ωB97M-V, with the thermal terms, it lies under a neighbouring minimum, and so is no barrier from that side.", "centre": "Si2", "centre's_charge": 1.84, "centre's_neighbours": [{"atoms": "Si2–O7", "group": "OH(Si), which leaves", "length_ang": 2.264, "bond_order": 0.2, "charge": -0.87, "hydrogen_bonds_accepted": 0}, {"atoms": "Si2–C1", "group": "CH₃", "length_ang": 1.846, "bond_order": 0.82, "charge": -0.92, "angle_from_the_leaving_atom": 83}, {"atoms": "Si2–O3", "group": "O(Si)", "length_ang": 1.666, "bond_order": 0.67, "charge": -0.98, "hydrogen_bonds_accepted": 1, "angle_from_the_leaving_atom": 81}, {"atoms": "Si2–O5", "group": "O(Si)", "length_ang": 1.635, "bond_order": 0.73, "charge": -1.0, "hydrogen_bonds_accepted": 0, "angle_from_the_leaving_atom": 80}, {"atoms": "Si2–F9", "group": "F", "length_ang": 1.672, "bond_order": 0.55, "charge": -0.61, "hydrogen_bonds_accepted": 0, "angle_from_the_leaving_atom": 176}], "other_imaginary_modes_counted_as_real_per_cm": ["10i"]}, {"point": "the products' complex", "molecules": "Si₃CH₉O₂F + SiH₄O + Cl⁻ + H₃O⁺ + 2 H₂O", "free_energy_at_25_C_kJ_per_mol": {"ωB97M-V": 17.4, "PBE0-D3(BJ)": 22.8, "r²SCAN-D4": 23.2, "LC-ωPBE-D3(BJ)": 22.6, "ωB97M-V in C-PCM": 20.3}, "energy_without_thermal_terms_by_ωB97M-V_kJ_per_mol": -55.1, "centre": "Si2", "centre's_charge": 1.89, "centre's_neighbours": [{"atoms": "Si2–O7", "group": "OH(Si), which leaves", "length_ang": 3.659, "bond_order": 0, "charge": -0.87, "hydrogen_bonds_accepted": 1}, {"atoms": "Si2–C1", "group": "CH₃", "length_ang": 1.828, "bond_order": 0.83, "charge": -0.94}, {"atoms": "Si2–O3", "group": "O(Si)", "length_ang": 1.639, "bond_order": 0.72, "charge": -1.0, "hydrogen_bonds_accepted": 1}, {"atoms": "Si2–O5", "group": "O(Si)", "length_ang": 1.611, "bond_order": 0.76, "charge": -1.01, "hydrogen_bonds_accepted": 0}, {"atoms": "Si2–F9", "group": "F", "length_ang": 1.624, "bond_order": 0.62, "charge": -0.59, "hydrogen_bonds_accepted": 0}], "imaginary_modes_counted_as_real_per_cm": ["18i"]}], "barrier": {"at_25_C_kJ_per_mol": {"ωB97M-V": 75.4, "PBE0-D3(BJ)": 85.5, "r²SCAN-D4": 76.2, "LC-ωPBE-D3(BJ)": 81.5, "ωB97M-V in C-PCM": 84.2}, "range_over_the_methods_kJ_per_mol": 10.1, "that_range_as_percent_of_ωB97M-V's_barrier": 13, "by_ωB97M-V_it_runs": "from the separate reactants to saddle 1", "its_parts_by_ωB97M-V_kJ_per_mol": {"energy_in_a_vacuum": -3.8, "the_continuum": 8.9, "zero_point_energy": 12.0, "thermal_enthalpy": -1.3, "minus_T_times_entropy": 59.5}, "the_same_rise_by_the_structures'_B3LYP-D4_kJ_per_mol": 89.2}, "rates": [{"celsius": 25, "barrier_by_ωB97M-V_kJ_per_mol": 75.4, "log10_of_the_rate_per_second_with_1_mol_per_L_of_etchant_with_its_parts_together": {"ωB97M-V": -0.4, "PBE0-D3(BJ)": -2.2, "r²SCAN-D4": -0.6, "LC-ωPBE-D3(BJ)": -1.5, "ωB97M-V in C-PCM": -2.0}}, {"celsius": 80, "barrier_by_ωB97M-V_kJ_per_mol": 86.1, "log10_of_the_rate_per_second_with_1_mol_per_L_of_etchant_with_its_parts_together": {"ωB97M-V": 0.1, "PBE0-D3(BJ)": -1.4, "r²SCAN-D4": 0.0, "LC-ωPBE-D3(BJ)": -0.8, "ωB97M-V in C-PCM": -1.2}}], "another_path": {"mechanism": "associative: the centre takes a new group, and the bond breaks afterwards", "points": ["the reactants' complex", {"point": "saddle 3", "what": "Between the two ends of its descents, Si2–F9 forms, H30 moves from O12 to O13, H31 moves from F9 to O12 and H32 moves from O11 to O7.", "unstable_mode_per_cm": "147i", "that_mode_mostly_changes": ["Si2–F9", "F9–H31"], "free_energy_at_25_C_kJ_per_mol": {"ωB97M-V": 81.3, "PBE0-D3(BJ)": 89.4, "r²SCAN-D4": 81.8, "LC-ωPBE-D3(BJ)": 86.1, "ωB97M-V in C-PCM": 91.4}, "energy_without_thermal_terms_by_ωB97M-V_kJ_per_mol": 6.1, "centre": "Si2", "centre's_charge": 1.79, "centre's_neighbours": [{"atoms": "Si2–O7", "group": "O(Si), which leaves", "length_ang": 1.76, "bond_order": 0.53, "charge": -0.97, "hydrogen_bonds_accepted": 1}, {"atoms": "Si2–C1", "group": "CH₃", "length_ang": 1.853, "bond_order": 0.81, "charge": -0.91, "angle_from_the_leaving_atom": 97}, {"atoms": "Si2–O3", "group": "O(Si)", "length_ang": 1.647, "bond_order": 0.71, "charge": -1.0, "hydrogen_bonds_accepted": 0, "angle_from_the_leaving_atom": 94}, {"atoms": "Si2–O5", "group": "O(Si)", "length_ang": 1.648, "bond_order": 0.72, "charge": -1.0, "hydrogen_bonds_accepted": 0, "angle_from_the_leaving_atom": 93}, {"atoms": "Si2–F9", "group": "F", "length_ang": 2.09, "bond_order": 0.25, "charge": -0.6, "hydrogen_bonds_accepted": 1, "angle_from_the_leaving_atom": 175}], "other_changing_bonds": [{"atoms": "O7–H32", "length_ang": 1.425, "bond_order": 0.23}, {"atoms": "F9–H31", "length_ang": 1.327, "bond_order": 0.26}, {"atoms": "O11–H32", "length_ang": 1.065, "bond_order": 0.59}, {"atoms": "O12–H30", "length_ang": 1.043, "bond_order": 0.62}, {"atoms": "O12–H31", "length_ang": 1.073, "bond_order": 0.57}, {"atoms": "O13–H30", "length_ang": 1.487, "bond_order": 0.21}]}, "intermediate 2", "saddle 2", "the products' complex"], "barrier_at_25_C_kJ_per_mol": {"ωB97M-V": 81.3, "PBE0-D3(BJ)": 89.4, "r²SCAN-D4": 81.8, "LC-ωPBE-D3(BJ)": 86.1, "ωB97M-V in C-PCM": 91.4}}, "net_reaction": {"about": "That bond's reaction with the neutral reagent, between separate molecules in the continuum with no explicit water, each at 1 mol/L but for water, which is pure. Against eight measured equilibria, ωB97M-V's net reactions are 28 kJ/mol (109%) too favourable for the four in which HF replaces a borate's OH, and 6 (47%) off on average for the rest. Against the NBS tables (Wagman et al., J. Phys. Chem. Ref. Data 11, Suppl. 2, 1982), ωB97M-V in SMD hydrates a lone HF 14 kJ/mol (43%) too weakly, and a water 4 kJ/mol (16%) too strongly, which by itself makes the side with HF too high.", "smiles": "C[Si](O[SiH3])(O[SiH3])O[SiH3] + F >> C[Si](F)(O[SiH3])O[SiH3] + O[SiH3]", "free_energy_at_25_C_kJ_per_mol": {"ωB97M-V": -31.0, "PBE0-D3(BJ)": -27.9, "r²SCAN-D4": -33.5, "LC-ωPBE-D3(BJ)": -26.1, "CCSD(T)": -29.7, "ωB97M-V in C-PCM": -27.6}, "energy_without_thermal_terms_by_ωB97M-V_kJ_per_mol": -24.2}, "other_saddles_or_held_points": {"about": "These are the structures' own B3LYP-D4 energies, with no thermal terms, above the reactants' complex. None is on the paths above.", "list": [{"between": ["intermediate 2", "an adduct"], "is_a_saddle": true, "energy_kJ_per_mol": 57.3, "changing_bonds_ang": ["O–H 1.22", "O–H 1.19"]}, {"between": ["the reactants' complex", "an adduct"], "is_a_saddle": true, "energy_kJ_per_mol": 60.7, "changing_bonds_ang": ["Si–F 2.04", "F–H 1.25", "O–H 1.11"]}, {"between": ["the reactants' complex", "the products' complex"], "is_a_saddle": true, "energy_kJ_per_mol": 62.2, "changing_bonds_ang": ["Si–F 2.12", "O–H 1.44", "F–H 1.27", "O–H 1.06", "O–H 1.03", "O–H 1.10", "O–H 1.51"]}]}, "starts_in_the_search": 9898, "series": ["Si(OSiH₃)₂R–OSiH₃, in which what changes is the group R on the centre", "Si–OSiH₃, with OSiH₃ or CH₃ on the centre, in which what changes is the number of CH₃ groups on the centre", "Si(OSiH₃)₂(CH₃)–OSiH₃ with each etchant"], "structures_ang": {"the separate cluster": ["C -0.436 2.514 -1.015", "Si -0.142 0.832 -0.345", "O -1.552 0.116 0.077", "Si -2.288 -0.923 1.121", "O 0.814 0.897 0.982", "Si 1.932 0.108 1.898", "O 0.594 -0.116 -1.459", "Si 0.783 -1.652 -2.021", "H 0.515 2.979 -1.320", "H -0.908 3.155 -0.255", "H -1.099 2.469 -1.893", "H -1.984 -0.538 2.520", "H -1.806 -2.304 0.877", "H -3.748 -0.852 0.884", "H 2.375 1.025 2.972", "H 1.325 -1.108 2.493", "H 3.090 -0.284 1.059", "H -0.543 -2.267 -2.273", "H 1.557 -1.586 -3.281", "H 1.519 -2.465 -1.022"], "the reactants' complex": ["C 2.324 0.902 0.463", "Si 0.852 0.717 -0.607", "O 0.345 -0.850 -0.611", "Si -0.650 -1.746 -1.605", "O -0.417 1.618 -0.036", "Si -1.315 2.868 -0.696", "O 1.067 1.203 -2.142", "Si 1.881 1.239 -3.574", "F -1.031 -3.557 2.090", "Cl 0.840 -0.181 3.994", "O 0.977 -2.298 1.750", "O -1.412 0.585 2.245", "O -2.658 -1.475 1.545", "H 2.669 1.948 0.456", "H 2.081 0.621 1.500", "H 3.144 0.258 0.107", "H -0.007 -1.883 -2.933", "H -1.954 -1.060 -1.750", "H -0.817 -3.069 -0.971", "H -0.417 3.996 -1.030", "H -2.012 2.391 -1.911", "H -2.290 3.263 0.342", "H 2.784 0.067 -3.666", "H 0.888 1.200 -4.671", "H 2.670 2.490 -3.649", "H -0.631 0.331 2.855", "H -2.145 -2.289 1.762", "H 0.844 -1.788 0.922", "H 1.006 -1.618 2.475", "H -1.930 -0.290 1.968", "H -1.036 0.996 1.417", "H -0.144 -3.028 1.946", "H -3.504 -1.560 2.013"], "saddle 1": ["C 0.341 0.558 1.571", "Si -0.670 0.382 0.024", "O -0.578 2.044 -0.543", "Si -1.757 3.210 -0.498", "O -2.313 0.380 0.145", "Si -3.513 -0.650 0.605", "O -0.008 -0.222 -1.354", "Si 0.420 -1.651 -2.040", "F -0.841 -1.630 0.553", "Cl 3.610 0.504 -0.864", "O 0.904 -2.771 1.736", "O 1.634 2.526 -1.588", "O 3.185 -1.860 1.132", "H 0.449 1.616 1.850", "H 1.348 0.146 1.407", "H -0.112 0.014 2.412", "H -2.859 2.908 -1.442", "H -2.300 3.360 0.872", "H -1.100 4.474 -0.909", "H -4.774 0.129 0.533", "H -3.329 -1.121 1.998", "H -3.621 -1.809 -0.312", "H 1.094 -1.324 -3.320", "H -0.780 -2.471 -2.341", "H 1.350 -2.435 -1.200", "H 0.685 2.326 -1.151", "H 3.727 -2.564 0.741", "H 0.121 -2.254 1.218", "H 1.828 -2.372 1.468", "H 1.531 2.501 -2.557", "H 2.310 1.786 -1.329", "H 0.785 -2.622 2.690", "H 3.232 -1.108 0.490"], "intermediate 1": ["C -0.601 -0.353 -2.901", "Si 0.301 0.280 -1.412", "O -0.734 -1.099 -0.319", "Si -0.097 -2.531 0.281", "O 1.595 -0.517 -0.771", "Si 3.230 -0.334 -0.674", "O -0.458 1.393 -0.409", "Si -0.791 3.007 -0.678", "F 1.231 1.469 -2.192", "Cl -2.661 -0.730 3.165", "O -3.234 -0.631 0.121", "O -0.432 0.913 2.184", "O 1.894 0.058 2.750", "H -0.367 -1.418 -3.058", "H -0.336 0.204 -3.811", "H -1.689 -0.281 -2.745", "H -1.261 -3.330 0.731", "H 0.802 -2.281 1.425", "H 0.616 -3.246 -0.797", "H 3.846 -0.455 -2.017", "H 3.579 0.983 -0.090", "H 3.736 -1.417 0.200", "H -1.827 3.379 0.310", "H 0.418 3.835 -0.470", "H -1.306 3.187 -2.054", "H 1.975 -0.906 2.661", "H -1.728 -0.912 -0.197", "H -3.207 -0.613 1.111", "H -3.467 0.273 -0.143", "H -1.181 0.300 2.519", "H 0.494 0.523 2.429", "H 2.147 0.251 3.668", "H -0.489 0.999 1.183"], "intermediate 2": ["C -2.639 1.062 0.841", "Si -0.813 0.766 0.956", "O 0.210 1.554 -0.118", "Si 0.661 3.162 -0.155", "O -0.193 -0.550 1.733", "Si 0.572 -0.905 3.149", "O -1.032 -0.582 -0.556", "Si -1.017 -2.250 -0.366", "F -0.481 1.852 2.220", "Cl 1.111 -1.188 -3.853", "O -1.412 0.349 -2.926", "O 2.014 0.101 -1.371", "O 2.935 -1.504 0.373", "H -2.975 1.838 1.543", "H -2.911 1.367 -0.181", "H -3.185 0.130 1.057", "H -0.526 4.018 0.068", "H 1.215 3.396 -1.506", "H 1.697 3.442 0.864", "H -0.328 -0.652 4.301", "H 1.804 -0.096 3.302", "H 0.922 -2.343 3.104", "H 0.348 -2.753 -0.111", "H -1.928 -2.631 0.733", "H -1.518 -2.803 -1.645", "H 2.430 -2.333 0.414", "H 1.249 0.594 -0.943", "H -1.243 -0.202 -1.478", "H -2.216 0.014 -3.353", "H 1.683 -0.379 -2.214", "H 2.379 -0.585 -0.689", "H 3.850 -1.773 0.188", "H -0.664 -0.114 -3.381"], "saddle 2": ["C -2.641 1.035 0.929", "Si -0.818 0.809 1.105", "O 0.188 1.554 0.005", "Si 0.576 3.165 -0.200", "O -0.205 -0.564 1.747", "Si 0.573 -1.105 3.096", "O -1.089 -0.611 -0.638", "Si -1.106 -2.266 -0.504", "F -0.499 1.840 2.381", "Cl 1.190 -1.055 -3.843", "O -1.371 0.486 -3.009", "O 1.997 0.069 -1.255", "O 2.852 -1.698 0.353", "H -3.022 1.754 1.669", "H -2.885 1.402 -0.079", "H -3.161 0.075 1.067", "H -0.635 3.990 0.009", "H 1.065 3.301 -1.589", "H 1.637 3.561 0.753", "H -0.296 -0.935 4.285", "H 1.837 -0.360 3.301", "H 0.860 -2.542 2.893", "H 0.251 -2.804 -0.258", "H -2.001 -2.659 0.607", "H -1.623 -2.820 -1.779", "H 2.314 -2.505 0.308", "H 1.228 0.543 -0.821", "H -1.244 -0.174 -1.529", "H -0.567 0.081 -3.417", "H 1.689 -0.346 -2.141", "H 2.333 -0.675 -0.617", "H 3.757 -1.981 0.142", "H -1.183 1.437 -2.969"], "the products' complex": ["C -0.502 1.183 1.934", "Si 0.041 1.915 0.349", "O 1.506 1.338 -0.107", "Si 2.553 1.381 -1.404", "O -0.997 1.767 -0.874", "Si -2.418 1.793 -1.701", "O -0.328 -1.498 -0.916", "Si -0.080 -1.482 -2.557", "F 0.256 3.512 0.560", "Cl -3.027 -1.302 0.366", "O 2.535 -0.508 1.826", "O -1.207 -2.495 2.576", "O 0.913 -2.381 1.150", "H -1.470 1.614 2.236", "H 0.236 1.386 2.726", "H -0.625 0.097 1.832", "H 2.824 -0.013 -1.816", "H 3.806 2.032 -0.961", "H 1.939 2.143 -2.514", "H -2.366 2.921 -2.663", "H -2.572 0.526 -2.446", "H -3.552 1.993 -0.772", "H -1.259 -2.053 -3.253", "H 1.123 -2.306 -2.809", "H 0.156 -0.104 -3.046", "H -1.195 -1.891 3.336", "H -1.252 -1.374 -0.541", "H 2.231 0.229 1.258", "H 2.414 -0.196 2.736", "H -1.863 -2.103 1.943", "H 0.509 -2.048 0.276", "H 0.113 -2.428 1.800", "H 1.557 -1.650 1.475"], "saddle 3": ["C 0.391 -1.796 -0.232", "Si 0.671 0.036 -0.206", "O 2.208 0.616 -0.083", "Si 3.393 0.782 1.048", "O -0.565 1.073 0.126", "Si -1.004 2.138 1.298", "O 0.565 0.296 -1.944", "Si 1.812 0.538 -3.013", "F 0.794 -0.110 1.875", "Cl -3.347 -1.690 -1.468", "O -1.786 0.409 -2.755", "O -0.925 -1.454 2.876", "O -3.088 -1.188 1.595", "H 0.662 -2.305 0.701", "H -0.673 -1.990 -0.443", "H 0.971 -2.234 -1.059", "H 4.596 1.255 0.320", "H 3.710 -0.512 1.699", "H 3.031 1.788 2.072", "H 0.168 2.897 1.797", "H -1.964 3.085 0.680", "H -1.676 1.463 2.433", "H 2.842 -0.516 -2.865", "H 1.215 0.459 -4.368", "H 2.432 1.871 -2.834", "H -0.657 -2.389 2.837", "H -3.450 -0.300 1.742", "H -2.343 -0.324 -2.281", "H -2.160 1.272 -2.497", "H -1.794 -1.351 2.309", "H -0.143 -0.865 2.437", "H -0.780 0.368 -2.410", "H -3.105 -1.322 0.614"]}, "run_times": ["search by a learned potential (OrbMol-v2) plus a model of solvation (33 atoms): 1,050 s on 32 vCPUs (AMD EPYC).", "convergence of saddles, with the descents to their ends, by B3LYP-D4 in C-PCM water, in PySCF, 6 runs (33 atoms): 749 to 1,542 s each on 16 vCPUs (AMD EPYC, Intel Xeon).", "relaxation of the lowest candidates by B3LYP-D4 in C-PCM water, in PySCF, 4 runs (33 atoms): 722 to 936 s each on 16 vCPUs (AMD EPYC).", "vibrations by B3LYP-D4 in C-PCM water, in PySCF, 7 runs (33 atoms): 890 to 1,399 s each on 32 vCPUs (AMD EPYC, Intel Xeon).", "def2-TZVPD single points in PySCF, in four functionals in SMD water, and in ωB97M-V also in C-PCM and a vacuum, 10 runs (33 atoms): 731 to 976 s each on 8 vCPUs (AMD EPYC, Intel Xeon).", "search by a learned potential (OrbMol-v2) plus a model of solvation, 3 runs (13 to 20 atoms): 174 to 353 s each on 16 vCPUs (AMD EPYC, Intel Xeon).", "relaxation of the lowest candidates by B3LYP-D4 in C-PCM water, in PySCF (20 atoms): 205 s on 8 vCPUs (AMD EPYC).", "vibrations by B3LYP-D4 in C-PCM water, in PySCF, 2 runs (16 to 20 atoms): 168 to 328 s each on 16 vCPUs (AMD EPYC).", "relaxation of the lowest candidates by B3LYP-D4 in C-PCM water, in PySCF, 4 runs (2 to 16 atoms): 12 to 258 s each on 4 vCPUs (AMD EPYC).", "vibrations by B3LYP-D4 in C-PCM water, in PySCF, 3 runs (2 to 13 atoms): 7 to 166 s each on 4 vCPUs (AMD EPYC).", "search by a learned potential (OrbMol-v2) plus a model of solvation, 2 runs (2 to 6 atoms): 11 to 18 s each on 4 vCPUs (AMD EPYC).", "def2-TZVPD single points in PySCF, in four functionals in SMD water, and in ωB97M-V also in C-PCM and a vacuum, 5 runs (2 to 20 atoms): 11 to 327 s each on 4 vCPUs (AMD EPYC)."]}